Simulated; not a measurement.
{"formula": "Ba2PtSb2", "space_group": "C2/m", "property": "Mössbauer parameters", "of": {"nucleus": "121Sb"}, "method": {"name": "r²SCAN+rVV10", "program": "dft", "known_error": "In our tests its isomer shifts missed 16 measured ones by 0.5 mm/s on average, and its quadrupole couplings missed 83 measured ones of various elements, three of them Sb's, by 10% in the median."}, "notes": ["The parameters are for atoms at rest. Velocities are for the γ ray of 37.13 keV. The coupling is eQVzz, for the ground level's tabulated quadrupole moment Q of −543 mb (Stone, IAEA, INDC(NDS)-0833, 2021). A site's number counts its element's sites in the structure's order.", "The isomer shift is against InSb, from the density at the nucleus by a straight line that is fitted to the measured shifts of 16 sites. In our tests that line put InSb itself at +0.47 mm/s, and not at zero. How well it ranks similar crystals hasn't been tested.", "Spin–orbit coupling is left out, which can move the gradients at and beside Pt and Sb. In our tests it moved some heavy elements' by next to nothing, and Bi's in Bi₂Se₃ by over half."], "structure": {"cell": {"a": 12.683, "b": 4.495, "c": 12.39, "beta": 109.53}, "sites": [["Ba", "4i", 0.0775, 0, 0.3946], ["Ba", "4i", 0.3086, 0, 0.8622], ["Pt", "4i", 0.4267, 0, 0.1897], ["Sb", "4i", 0.0504, 0, 0.9094], ["Sb", "4i", 0.3414, 0, 0.3556]], "relaxed_in": "r²SCAN+rVV10", "starting_structure": "a calculated one from the Alexandria database"}, "values": {"sites": {"Sb1": {"isomer_shift_mm_per_s": 0.75, "quadrupole_coupling_mm_per_s": -11.81, "Vzz_1e21_V_per_m2": 26.9, "asymmetry": 0.74, "Vzz_axis": "towards a neighbouring Sb"}, "Sb2": {"isomer_shift_mm_per_s": 0.86, "quadrupole_coupling_mm_per_s": 5.86, "Vzz_1e21_V_per_m2": -13.4, "asymmetry": 0.48, "Vzz_axis": "at 85° to its shortest bond (to Pt)"}}, "mean_isomer_shift_mm_per_s": 0.8}, "ground_state": {"method": "r²SCAN+rVV10", "program": "dft", "energy_above_hull_meV_per_atom": 30, "magnetic_order": "none"}, "notes_on_the_results": {"notes": ["By Löwdin's projections, Sb1's valence shell holds 1.55 s and 3.54 p electrons, of which the p orbital along the axis of Vzz holds 0.98 electrons, and the two across it 1.28 each on average; Sb2's valence shell holds 1.55 s and 3.80 p electrons, of which the p orbital along the axis of Vzz holds 1.35 electrons, and the two across it 1.23 each on average. These counts move charge from anions to cations, so they compare only between sites with like neighbours, and to about 0.03 electron. In our tests such counts followed large changes of a gradient, but not always those of about 10%. In a few test crystals an s electron was worth about −19 mm/s of shift, and a p electron +1."]}, "run_times": {"this_property": ["r²SCAN+rVV10 single point with electric field gradients, 2 runs (10 atoms): 26 s (675 k-points) and 50 s (1,296 k-points) on 16 vCPUs (AMD EPYC).", "r²SCAN+rVV10 single point (10 atoms, 288 k-points): 21 s on 16 vCPUs (AMD EPYC).", "Together these used 26 vCPU-minutes."]}}